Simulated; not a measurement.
{"material": "amorphous Zr₀.₇B₀.₃O₁.₃₅N₀.₃₄ on 4H-SiC", "family": "amorphous insulators on GaN and silicon carbide", "design": {"channel": "4H-SiC", "host": "Zr", "guest": "B", "share": 0.3, "nitrogen": 0.2}, "what": "one periodic stack of amorphous Zr₀.₇B₀.₃O₁.₃₅N₀.₃₄ and 4H-SiC(0001), with two interfaces", "formula": "Zr28B12C120H24N16O62Si120", "method": "Quenched from the melt with the learned potential PET-MAD, and partly relaxed in r²SCAN with the channel's inner planes held. The barriers use this stack's line-up, HSE06 edges for the channel, and dielectric-dependent PBE0 edges for the vibrating glass. The channel is two mirrored halves, whose backs are capped with hydrogen and face each other across a gap.", "check_against_measurements": {"summary": "Barriers for holes were compared with 18 photoemission values from three groups, mostly of simple oxides on GaN. A change of insulator within one group's values was 0.63 eV off, against 1.03 eV for predicting no change, but among the metal oxides alone it was hardly better than predicting no change. Barriers for electrons failed the same check (1.6 eV off, no better than no change), and oxynitrides, the interface's own dipole and the other properties are unchecked.", "properties": {"barrier for holes": {"bar": "missed, with an error in a change of 0.63 eV, where 0.5 was allowed and predicting no change gives 1.03", "least_change_taken_as_resolved": "0.65 eV"}}, "failed": {"barrier for electrons": "an error in a change of 1.63 eV, against a bar of 0.50 and 1.60 for predicting no change"}}, "known_limit": "Against 12 measured cases on GaN and SiC, ten of this method's conduction edges were within about 0.8 eV, as often high as low. MgO's was about 3 eV too low, and that of an oxide of Al and Ti 1.5 eV too high. So a change in the barrier for electrons between insulators was no better than predicting none.", "caveats": ["By our own rule, a cell is partly crystallised if its cations' strongest Bragg peak is over half a perfect crystal's. Glassy ones have 0.15 to 0.4 of it, and some lie between.", "The hybrid's gaps of these glasses can miss those of real films by about 2 eV either way. Silica's is 9.9 eV against a measured 8.9 (Afanas'ev and Stesmans, 2000), and MgO's barriers on GaN are 2.3 eV for holes and 0.1 for electrons, against a measured 1.2 and 2.8 (Supardan and colleagues, 2019)."], "quench_ps": 13.8, "partly_crystallised": false, "strongest_bragg_peak_of_the_cations": 0.179, "barriers_ev": {"electrons": -0.145, "holes": 1.66}, "r2scan_gap_at_one_k_point_ev": 2.361, "largest_force_left_ev_angstrom": 0.074, "structure_from_learned_potential": {"lattice_angstrom": [[9.228, 5.328, 0.0], [-9.228, 5.328, 0.0], [0.0, 0.0, 44.781]], "sites_fractional": [["Si", 0.9973, 0.5049, 0.6133], ["Si", 0.1672, 0.8404, 0.6088], ["Si", 0.0039, 0.0037, 0.6089], ["Si", 0.1629, 0.3353, 0.614], ["Si", 0.3349, 0.6704, 0.6126], ["Si", 0.3337, 0.1719, 0.6124], ["Si", 0.498, 0.4999, 0.6141], ["Si", 0.6708, 0.8411, 0.614], ["Si", 0.4966, 0.0012, 0.6117], ["Si", 0.6671, 0.3383, 0.6115], ["Si", 0.8353, 0.6712, 0.6118], ["Si", 0.8313, 0.1661, 0.6119], ["C", 0.1681, 0.6709, 0.5986], ["C", 0.3342, 0.006, 0.597], ["C", 0.1685, 0.1728, 0.5976], ["C", 0.3317, 0.5019, 0.599], ["C", 0.5015, 0.8359, 0.5985], ["C", 0.5001, 0.3364, 0.5982], ["C", 0.6658, 0.6701, 0.5998], ["C", 0.8351, 0.0025, 0.5976], ["C", 0.6655, 0.1687, 0.5986], ["C", 0.8328, 0.5036, 0.5976], ["C", 0.9995, 0.8352, 0.5959], ["C", 0.9972, 0.3358, 0.5991], ["Si", 0.167, 0.6669, 0.556], ["Si", 0.3337, 0.0015, 0.5553], ["Si", 0.1675, 0.1685, 0.5557], ["Si", 0.333, 0.5002, 0.5565], ["Si", 0.5002, 0.8332, 0.5562], ["Si", 0.4999, 0.3341, 0.556], ["Si", 0.666, 0.6672, 0.5567], ["Si", 0.8332, 0.0001, 0.5556], ["Si", 0.6665, 0.1671, 0.556], ["Si", 0.8332, 0.5005, 0.5558], ["Si", 0.9995, 0.8331, 0.5547], ["Si", 0.9996, 0.3337, 0.5565], ["C", 0.1667, 0.5, 0.5418], ["C", 0.3333, 0.8333, 0.5418], ["C", 0.1667, 1.0, 0.5418], ["C", 0.3333, 0.3333, 0.5418], ["C", 0.5, 0.6667, 0.5418], ["C", 0.5, 0.1667, 0.5418], ["C", 0.6667, 0.5, 0.5418], ["C", 0.8333, 0.8333, 0.5418], ["C", 0.6667, 1.0, 0.5418], ["C", 0.8333, 0.3333, 0.5418], ["C", 0.0, 0.6667, 0.5418], ["C", 0.0, 0.1667, 0.5418], ["Si", 0.1667, 0.5, 0.4995], ["Si", 0.3333, 0.8333, 0.4995], ["Si", 0.1667, 1.0, 0.4995], ["Si", 0.3333, 0.3333, 0.4995], ["Si", 0.5, 0.6667, 0.4995], ["Si", 0.5, 0.1667, 0.4995], ["Si", 0.6667, 0.5, 0.4995], ["Si", 0.8333, 0.8333, 0.4995], ["Si", 0.6667, 1.0, 0.4995], ["Si", 0.8333, 0.3333, 0.4995], ["Si", 0.0, 0.6667, 0.4995], ["Si", 0.0, 0.1667, 0.4995], ["C", 0.1667, 0.6667, 0.4854], ["C", 0.3333, 0.0, 0.4854], ["C", 0.1667, 0.1667, 0.4854], ["C", 0.3333, 0.5, 0.4854], ["C", 0.5, 0.8333, 0.4854], ["C", 0.5, 0.3333, 0.4854], ["C", 0.6667, 0.6667, 0.4854], ["C", 0.8333, 0.0, 0.4854], ["C", 0.6667, 0.1667, 0.4854], ["C", 0.8333, 0.5, 0.4854], ["C", 0.0, 0.8333, 0.4854], ["C", 0.0, 0.3333, 0.4854], ["Si", 0.1667, 0.6667, 0.4433], ["Si", 0.3333, 0.0, 0.4433], ["Si", 0.1667, 0.1667, 0.4433], ["Si", 0.3333, 0.5, 0.4433], ["Si", 0.5, 0.8333, 0.4433], ["Si", 0.5, 0.3333, 0.4433], ["Si", 0.6667, 0.6667, 0.4433], ["Si", 0.8333, 0.0, 0.4433], ["Si", 0.6667, 0.1667, 0.4433], ["Si", 0.8333, 0.5, 0.4433], ["Si", 0.0, 0.8333, 0.4433], ["Si", 0.0, 0.3333, 0.4433], ["C", 1.0, 0.5, 0.4293], ["C", 0.1667, 0.8333, 0.4293], ["C", 0.0, 0.0, 0.4293], ["C", 0.1667, 0.3333, 0.4293], ["C", 0.3333, 0.6667, 0.4293], ["C", 0.3333, 0.1667, 0.4293], ["C", 0.5, 0.5, 0.4293], ["C", 0.6667, 0.8333, 0.4293], ["C", 0.5, 1.0, 0.4293], ["C", 0.6667, 0.3333, 0.4293], ["C", 0.8333, 0.6667, 0.4293], ["C", 0.8333, 0.1667, 0.4293], ["Si", 1.0, 0.5, 0.3871], ["Si", 0.1667, 0.8333, 0.3871], ["Si", 0.0, 0.0, 0.3871], ["Si", 0.1667, 0.3333, 0.3871], ["Si", 0.3333, 0.6667, 0.3871], ["Si", 0.3333, 0.1667, 0.3871], ["Si", 0.5, 0.5, 0.3871], ["Si", 0.6667, 0.8333, 0.3871], ["Si", 0.5, 1.0, 0.3871], ["Si", 0.6667, 0.3333, 0.3871], ["Si", 0.8333, 0.6667, 0.3871], ["Si", 0.8333, 0.1667, 0.3871], ["C", 0.1667, 0.6667, 0.373], ["C", 0.3333, 0.0, 0.373], ["C", 0.1667, 0.1667, 0.373], ["C", 0.3333, 0.5, 0.373], ["C", 0.5, 0.8333, 0.373], ["C", 0.5, 0.3333, 0.373], ["C", 0.6667, 0.6667, 0.373], ["C", 0.8333, 0.0, 0.373], ["C", 0.6667, 0.1667, 0.373], ["C", 0.8333, 0.5, 0.373], ["C", 0.0, 0.8333, 0.373], ["C", 0.0, 0.3333, 0.373], ["H", 0.1667, 0.6667, 0.3491], ["H", 0.3333, 0.0, 0.3491], ["H", 0.1667, 0.1667, 0.3491], ["H", 0.3333, 0.5, 0.3491], ["H", 0.5, 0.8333, 0.3491], ["H", 0.5, 0.3333, 0.3491], ["H", 0.6667, 0.6667, 0.3491], ["H", 0.8333, 0.0, 0.3491], ["H", 0.6667, 0.1667, 0.3491], ["H", 0.8333, 0.5, 0.3491], ["H", 0.0, 0.8333, 0.3491], ["H", 0.0, 0.3333, 0.3491], ["Si", 0.9968, 0.5022, 0.0022], ["Si", 0.1684, 0.8351, 0.0002], ["Si", 0.9996, 0.9985, 0.9996], ["Si", 0.1656, 0.3361, 0.9996], ["Si", 0.3291, 0.6669, 0.9986], ["Si", 0.3326, 0.1665, 0.0002], ["Si", 0.501, 0.498, 0.0002], ["Si", 0.6657, 0.8344, 0.9998], ["Si", 0.5031, 0.0063, 0.9963], ["Si", 0.6721, 0.3458, 0.9983], ["Si", 0.8371, 0.6706, 0.0033], ["Si", 0.836, 0.1674, 0.9994], ["C", 0.1659, 0.668, 0.0142], ["C", 0.3351, 0.0005, 0.0134], ["C", 0.1658, 0.1683, 0.0132], ["C", 0.3349, 0.5026, 0.0127], ["C", 0.4975, 0.8354, 0.0123], ["C", 0.5006, 0.3325, 0.0139], ["C", 0.6667, 0.6677, 0.0139], ["C", 0.8338, 0.9999, 0.0141], ["C", 0.6689, 0.1726, 0.0118], ["C", 0.834, 0.5031, 0.0161], ["C", 0.0041, 0.8366, 0.015], ["C", 0.9999, 0.3359, 0.0141], ["Si", 0.1669, 0.6673, 0.0564], ["Si", 0.3342, 0.9999, 0.0558], ["Si", 0.1663, 0.1669, 0.0558], ["Si", 0.3337, 0.5007, 0.0557], ["Si", 0.4993, 0.8341, 0.0553], ["Si", 0.5004, 0.3328, 0.056], ["Si", 0.6663, 0.6669, 0.0563], ["Si", 0.8334, 0.0, 0.056], ["Si", 0.6666, 0.1676, 0.055], ["Si", 0.8329, 0.4996, 0.0572], ["Si", 0.0013, 0.8343, 0.0568], ["Si", 0.9996, 0.3334, 0.0562], ["C", 0.1667, 0.5, 0.0702], ["C", 0.3333, 0.8333, 0.0702], ["C", 0.1667, 1.0, 0.0702], ["C", 0.3333, 0.3333, 0.0702], ["C", 0.5, 0.6667, 0.0702], ["C", 0.5, 0.1667, 0.0702], ["C", 0.6667, 0.5, 0.0702], ["C", 0.8333, 0.8333, 0.0702], ["C", 0.6667, 1.0, 0.0702], ["C", 0.8333, 0.3333, 0.0702], ["C", 0.0, 0.6667, 0.0702], ["C", 0.0, 0.1667, 0.0702], ["Si", 0.1667, 0.5, 0.1125], ["Si", 0.3333, 0.8333, 0.1125], ["Si", 0.1667, 1.0, 0.1125], ["Si", 0.3333, 0.3333, 0.1125], ["Si", 0.5, 0.6667, 0.1125], ["Si", 0.5, 0.1667, 0.1125], ["Si", 0.6667, 0.5, 0.1125], ["Si", 0.8333, 0.8333, 0.1125], ["Si", 0.6667, 1.0, 0.1125], ["Si", 0.8333, 0.3333, 0.1125], ["Si", 0.0, 0.6667, 0.1125], ["Si", 0.0, 0.1667, 0.1125], ["C", 0.1667, 0.6667, 0.1265], ["C", 0.3333, 0.0, 0.1265], ["C", 0.1667, 0.1667, 0.1265], ["C", 0.3333, 0.5, 0.1265], ["C", 0.5, 0.8333, 0.1265], ["C", 0.5, 0.3333, 0.1265], ["C", 0.6667, 0.6667, 0.1265], ["C", 0.8333, 0.0, 0.1265], ["C", 0.6667, 0.1667, 0.1265], ["C", 0.8333, 0.5, 0.1265], ["C", 0.0, 0.8333, 0.1265], ["C", 0.0, 0.3333, 0.1265], ["Si", 0.1667, 0.6667, 0.1687], ["Si", 0.3333, 0.0, 0.1687], ["Si", 0.1667, 0.1667, 0.1687], ["Si", 0.3333, 0.5, 0.1687], ["Si", 0.5, 0.8333, 0.1687], ["Si", 0.5, 0.3333, 0.1687], ["Si", 0.6667, 0.6667, 0.1687], ["Si", 0.8333, 0.0, 0.1687], ["Si", 0.6667, 0.1667, 0.1687], ["Si", 0.8333, 0.5, 0.1687], ["Si", 0.0, 0.8333, 0.1687], ["Si", 0.0, 0.3333, 0.1687], ["C", 1.0, 0.5, 0.1826], ["C", 0.1667, 0.8333, 0.1826], ["C", 0.0, 0.0, 0.1826], ["C", 0.1667, 0.3333, 0.1826], ["C", 0.3333, 0.6667, 0.1826], ["C", 0.3333, 0.1667, 0.1826], ["C", 0.5, 0.5, 0.1826], ["C", 0.6667, 0.8333, 0.1826], ["C", 0.5, 1.0, 0.1826], ["C", 0.6667, 0.3333, 0.1826], ["C", 0.8333, 0.6667, 0.1826], ["C", 0.8333, 0.1667, 0.1826], ["Si", 1.0, 0.5, 0.2249], ["Si", 0.1667, 0.8333, 0.2249], ["Si", 0.0, 0.0, 0.2249], ["Si", 0.1667, 0.3333, 0.2249], ["Si", 0.3333, 0.6667, 0.2249], ["Si", 0.3333, 0.1667, 0.2249], ["Si", 0.5, 0.5, 0.2249], ["Si", 0.6667, 0.8333, 0.2249], ["Si", 0.5, 1.0, 0.2249], ["Si", 0.6667, 0.3333, 0.2249], ["Si", 0.8333, 0.6667, 0.2249], ["Si", 0.8333, 0.1667, 0.2249], ["C", 0.1667, 0.6667, 0.239], ["C", 0.3333, 0.0, 0.239], ["C", 0.1667, 0.1667, 0.239], ["C", 0.3333, 0.5, 0.239], ["C", 0.5, 0.8333, 0.239], ["C", 0.5, 0.3333, 0.239], ["C", 0.6667, 0.6667, 0.239], ["C", 0.8333, 0.0, 0.239], ["C", 0.6667, 0.1667, 0.239], ["C", 0.8333, 0.5, 0.239], ["C", 0.0, 0.8333, 0.239], ["C", 0.0, 0.3333, 0.239], ["H", 0.1667, 0.6667, 0.2629], ["H", 0.3333, 0.0, 0.2629], ["H", 0.1667, 0.1667, 0.2629], ["H", 0.3333, 0.5, 0.2629], ["H", 0.5, 0.8333, 0.2629], ["H", 0.5, 0.3333, 0.2629], ["H", 0.6667, 0.6667, 0.2629], ["H", 0.8333, 0.0, 0.2629], ["H", 0.6667, 0.1667, 0.2629], ["H", 0.8333, 0.5, 0.2629], ["H", 0.0, 0.8333, 0.2629], ["H", 0.0, 0.3333, 0.2629], ["Zr", 0.3352, 0.0168, 0.9351], ["Zr", 0.355, 0.884, 0.6827], ["O", 0.6645, 0.8382, 0.9636], ["Zr", 0.3234, 0.2685, 0.7606], ["O", 0.4492, 0.5648, 0.8317], ["O", 0.2991, 0.2344, 0.8114], ["N", 0.0396, 0.5546, 0.7644], ["N", 0.9994, 0.9868, 0.8443], ["Zr", 0.5142, 0.6639, 0.6767], ["Zr", 0.7352, 0.5072, 0.8847], ["O", 0.1735, 0.1618, 0.7191], ["O", 0.367, 0.0419, 0.7099], ["O", 0.3434, 0.1665, 0.9021], ["N", 0.4864, 0.4925, 0.6523], ["O", 0.9546, 0.4824, 0.8206], ["O", 0.0505, 0.8832, 0.6872], ["B", 0.2723, 0.9864, 0.7744], ["O", 0.7346, 0.4864, 0.6932], ["O", 0.1707, 0.7064, 0.6946], ["O", 0.8662, 0.9387, 0.7481], ["B", 0.4746, 0.1847, 0.7092], ["O", 0.296, 0.6039, 0.8005], ["N", 0.6725, 0.171, 0.8121], ["Zr", 0.938, 0.8263, 0.9307], ["Zr", 0.0108, 0.2643, 0.9302], ["O", 0.4825, 0.8657, 0.8222], ["O", 0.0952, 0.4699, 0.9082], ["O", 0.1175, 0.8829, 0.9061], ["O", 0.287, 0.8718, 0.7827], ["N", 0.8441, 0.1578, 0.9613], ["Zr", 0.7043, 0.5532, 0.7381], ["O", 0.4865, 0.8278, 0.7028], ["Zr", 0.0449, 0.4729, 0.8621], ["O", 0.3281, 0.1775, 0.649], ["Zr", 0.7319, 0.1707, 0.862], ["B", 0.0786, 0.9213, 0.6581], ["O", 0.9833, 0.1108, 0.7934], ["N", 0.9774, 0.4263, 0.7115], ["O", 0.3352, 0.8303, 0.909], ["N", 0.9994, 0.5186, 0.6509], ["O", 0.012, 0.7757, 0.812], ["B", 0.672, 0.3562, 0.6777], ["O", 0.5913, 0.3976, 0.8523], ["O", 0.9071, 0.5923, 0.9232], ["O", 0.9775, 0.5155, 0.9649], ["O", 0.4853, 0.4717, 0.7656], ["Zr", 0.8984, 0.8797, 0.7984], ["N", 0.6995, 0.4078, 0.9608], ["B", 0.7539, 0.0105, 0.6645], ["O", 0.3282, 0.1522, 0.9638], ["Zr", 0.0682, 0.8321, 0.8575], ["O", 0.159, 0.3101, 0.7669], ["O", 0.6332, 0.6864, 0.7158], ["O", 0.8583, 0.687, 0.6479], ["O", 0.7416, 0.6824, 0.778], ["Zr", 0.8295, 0.3479, 0.7882], ["O", 0.0211, 0.9954, 0.6456], ["O", 0.2536, 0.2554, 0.8682], ["Zr", 0.4106, 0.2146, 0.8518], ["Zr", 0.3088, 0.3172, 0.6776], ["Zr", 0.6856, 0.0002, 0.9369], ["O", 0.5083, 0.4839, 0.9638], ["O", 0.2919, 0.6544, 0.962], ["Zr", 0.6593, 0.8812, 0.7308], ["O", 0.1956, 0.4364, 0.8404], ["O", 0.6408, 0.0664, 0.7459], ["O", 0.5463, 0.819, 0.7688], ["N", 0.8506, 0.7212, 0.8744], ["N", 0.6153, 0.225, 0.6958], ["N", 0.1594, 0.3378, 0.6524], ["O", 0.1439, 0.9826, 0.7679], ["O", 0.9968, 0.9729, 0.9634], ["O", 0.8316, 0.3887, 0.875], ["O", 0.4752, 0.99, 0.6477], ["Zr", 0.3917, 0.886, 0.8652], ["O", 0.2865, 0.9861, 0.8466], ["B", 0.5984, 0.4511, 0.9479], ["O", 0.338, 0.6758, 0.6506], ["O", 0.9073, 0.2414, 0.7624], ["B", 0.3139, 0.5372, 0.8249], ["B", 0.2344, 0.1968, 0.8968], ["O", 0.8147, 0.9037, 0.9136], ["Zr", 0.7799, 0.2244, 0.7175], ["N", 0.5076, 0.0149, 0.957], ["B", 0.0176, 0.2209, 0.7725], ["Zr", 0.1339, 0.6682, 0.8017], ["Zr", 0.5297, 0.0108, 0.785], ["B", 0.8536, 0.533, 0.953], ["O", 0.4012, 0.115, 0.7721], ["N", 0.6252, 0.9269, 0.866], ["N", 0.6792, 0.8654, 0.6528], ["Zr", 0.0393, 0.9552, 0.728], ["O", 0.7749, 0.0435, 0.6961], ["O", 0.3283, 0.5014, 0.699], ["N", 0.1708, 0.6962, 0.8542], ["O", 0.6045, 0.4777, 0.918], ["O", 0.1515, 0.3398, 0.9635], ["Zr", 0.1481, 0.5014, 0.6773], ["B", 0.6081, 0.878, 0.8354], ["Zr", 0.952, 0.6413, 0.6817], ["O", 0.8116, 0.1524, 0.9036], ["O", 0.4535, 0.2967, 0.7193], ["Zr", 0.1085, 0.2046, 0.8321], ["O", 0.8159, 0.1388, 0.6485], ["N", 0.7061, 0.8381, 0.8214], ["Zr", 0.1618, 0.6613, 0.9322], ["O", 0.1624, 0.8653, 0.646], ["O", 0.1712, 0.8331, 0.9619], ["O", 0.857, 0.6696, 0.9664], ["O", 0.1158, 0.17, 0.9121], ["O", 0.9446, 0.2375, 0.8491], ["B", 0.0193, 0.499, 0.7377], ["O", 0.9059, 0.7032, 0.7271], ["Zr", 0.5425, 0.6541, 0.7925], ["O", 0.6693, 0.3486, 0.6479], ["O", 0.7292, 0.3814, 0.7543], ["O", 0.5225, 0.1125, 0.8731], ["Zr", 0.8079, 0.8867, 0.8683]]}, "structure_after_r2scan": {"lattice_angstrom": [[9.228, 5.328, 0.0], [-9.228, 5.328, 0.0], [0.0, 0.0, 44.781]], "sites_fractional": [["Si", 0.9968, 0.5014, 0.6133], ["Si", 0.1661, 0.838, 0.609], ["Si", 0.0037, 0.0015, 0.6092], ["Si", 0.1633, 0.3325, 0.6136], ["Si", 0.3343, 0.6683, 0.6124], ["Si", 0.3335, 0.169, 0.6118], ["Si", 0.4986, 0.4985, 0.6131], ["Si", 0.6704, 0.8394, 0.6136], ["Si", 0.4956, 0.9985, 0.6116], ["Si", 0.6663, 0.3348, 0.6113], ["Si", 0.8347, 0.6682, 0.6118], ["Si", 0.8308, 0.1634, 0.6121], ["C", 0.1673, 0.669, 0.5988], ["C", 0.3331, 0.003, 0.5971], ["C", 0.1679, 0.1699, 0.5975], ["C", 0.3318, 0.5003, 0.5988], ["C", 0.501, 0.8339, 0.5984], ["C", 0.5003, 0.3342, 0.5979], ["C", 0.6663, 0.6687, 0.5996], ["C", 0.8356, 0.001, 0.5977], ["C", 0.6651, 0.1661, 0.5987], ["C", 0.8321, 0.5008, 0.5977], ["C", 0.9988, 0.833, 0.596], ["C", 0.9969, 0.3331, 0.5992], ["Si", 0.1669, 0.6667, 0.556], ["Si", 0.3335, 0.0009, 0.5553], ["Si", 0.1672, 0.1679, 0.5556], ["Si", 0.333, 0.5, 0.5564], ["Si", 0.5001, 0.8329, 0.5561], ["Si", 0.4999, 0.3336, 0.5558], ["Si", 0.6662, 0.667, 0.5565], ["Si", 0.8334, 0.9999, 0.5556], ["Si", 0.6664, 0.1666, 0.556], ["Si", 0.8332, 0.5, 0.5558], ["Si", 0.9994, 0.8328, 0.5548], ["Si", 0.9993, 0.3331, 0.5565], ["C", 0.1667, 0.5, 0.5418], ["C", 0.3333, 0.8333, 0.5418], ["C", 0.1667, 1.0, 0.5418], ["C", 0.3333, 0.3333, 0.5418], ["C", 0.5, 0.6667, 0.5418], ["C", 0.5, 0.1667, 0.5418], ["C", 0.6667, 0.5, 0.5418], ["C", 0.8333, 0.8333, 0.5418], ["C", 0.6667, 1.0, 0.5418], ["C", 0.8333, 0.3333, 0.5418], ["C", 0.0, 0.6667, 0.5418], ["C", 0.0, 0.1667, 0.5418], ["Si", 0.1667, 0.5, 0.4995], ["Si", 0.3333, 0.8333, 0.4995], ["Si", 0.1667, 1.0, 0.4995], ["Si", 0.3333, 0.3333, 0.4995], ["Si", 0.5, 0.6667, 0.4995], ["Si", 0.5, 0.1667, 0.4995], ["Si", 0.6667, 0.5, 0.4995], ["Si", 0.8333, 0.8333, 0.4995], ["Si", 0.6667, 1.0, 0.4995], ["Si", 0.8333, 0.3333, 0.4995], ["Si", 0.0, 0.6667, 0.4995], ["Si", 0.0, 0.1667, 0.4995], ["C", 0.1667, 0.6667, 0.4854], ["C", 0.3333, 0.0, 0.4854], ["C", 0.1667, 0.1667, 0.4854], ["C", 0.3333, 0.5, 0.4854], ["C", 0.5, 0.8333, 0.4854], ["C", 0.5, 0.3333, 0.4854], ["C", 0.6667, 0.6667, 0.4854], ["C", 0.8333, 0.0, 0.4854], ["C", 0.6667, 0.1667, 0.4854], ["C", 0.8333, 0.5, 0.4854], ["C", 0.0, 0.8333, 0.4854], ["C", 0.0, 0.3333, 0.4854], ["Si", 0.1667, 0.6667, 0.4433], ["Si", 0.3333, 0.0, 0.4433], ["Si", 0.1667, 0.1667, 0.4433], ["Si", 0.3333, 0.5, 0.4433], ["Si", 0.5, 0.8333, 0.4433], ["Si", 0.5, 0.3333, 0.4433], ["Si", 0.6667, 0.6667, 0.4433], ["Si", 0.8333, 0.0, 0.4433], ["Si", 0.6667, 0.1667, 0.4433], ["Si", 0.8333, 0.5, 0.4433], ["Si", 0.0, 0.8333, 0.4433], ["Si", 0.0, 0.3333, 0.4433], ["C", 1.0, 0.5, 0.4293], ["C", 0.1667, 0.8333, 0.4293], ["C", 0.0, 0.0, 0.4293], ["C", 0.1667, 0.3333, 0.4293], ["C", 0.3333, 0.6667, 0.4293], ["C", 0.3333, 0.1667, 0.4293], ["C", 0.5, 0.5, 0.4293], ["C", 0.6667, 0.8333, 0.4293], ["C", 0.5, 1.0, 0.4293], ["C", 0.6667, 0.3333, 0.4293], ["C", 0.8333, 0.6667, 0.4293], ["C", 0.8333, 0.1667, 0.4293], ["Si", 1.0, 0.5, 0.3871], ["Si", 0.1667, 0.8333, 0.3871], ["Si", 0.0, 0.0, 0.3871], ["Si", 0.1667, 0.3333, 0.3871], ["Si", 0.3333, 0.6667, 0.3871], ["Si", 0.3333, 0.1667, 0.3871], ["Si", 0.5, 0.5, 0.3871], ["Si", 0.6667, 0.8333, 0.3871], ["Si", 0.5, 1.0, 0.3871], ["Si", 0.6667, 0.3333, 0.3871], ["Si", 0.8333, 0.6667, 0.3871], ["Si", 0.8333, 0.1667, 0.3871], ["C", 0.1667, 0.6667, 0.373], ["C", 0.3333, 0.0, 0.373], ["C", 0.1667, 0.1667, 0.373], ["C", 0.3333, 0.5, 0.373], ["C", 0.5, 0.8333, 0.373], ["C", 0.5, 0.3333, 0.373], ["C", 0.6667, 0.6667, 0.373], ["C", 0.8333, 0.0, 0.373], ["C", 0.6667, 0.1667, 0.373], ["C", 0.8333, 0.5, 0.373], ["C", 0.0, 0.8333, 0.373], ["C", 0.0, 0.3333, 0.373], ["H", 0.1667, 0.6667, 0.3491], ["H", 0.3333, 0.0, 0.3491], ["H", 0.1667, 0.1667, 0.3491], ["H", 0.3333, 0.5, 0.3491], ["H", 0.5, 0.8333, 0.3491], ["H", 0.5, 0.3333, 0.3491], ["H", 0.6667, 0.6667, 0.3491], ["H", 0.8333, 0.0, 0.3491], ["H", 0.6667, 0.1667, 0.3491], ["H", 0.8333, 0.5, 0.3491], ["H", 0.0, 0.8333, 0.3491], ["H", 0.0, 0.3333, 0.3491], ["Si", 0.9962, 0.4989, 0.0026], ["Si", 0.1674, 0.8313, 0.0005], ["Si", 0.9986, 0.9946, 0.9998], ["Si", 0.165, 0.332, 0.9997], ["Si", 0.3281, 0.6628, 0.999], ["Si", 0.3322, 0.1631, 0.0001], ["Si", 0.5005, 0.4951, 0.0001], ["Si", 0.6647, 0.8307, 0.0002], ["Si", 0.5027, 0.0021, 0.9968], ["Si", 0.6712, 0.3417, 0.9988], ["Si", 0.8361, 0.6672, 0.0033], ["Si", 0.835, 0.1635, 0.9995], ["C", 0.1653, 0.665, 0.0145], ["C", 0.3345, 0.9976, 0.0135], ["C", 0.1654, 0.1649, 0.0132], ["C", 0.3343, 0.4991, 0.0127], ["C", 0.4969, 0.8318, 0.0126], ["C", 0.4995, 0.3297, 0.014], ["C", 0.666, 0.6645, 0.0139], ["C", 0.8331, 0.9966, 0.0143], ["C", 0.6686, 0.1694, 0.012], ["C", 0.8334, 0.5002, 0.0164], ["C", 0.0031, 0.8332, 0.0151], ["C", 0.9995, 0.3328, 0.0141], ["Si", 0.1667, 0.6668, 0.0565], ["Si", 0.334, 0.9993, 0.0558], ["Si", 0.1662, 0.1662, 0.0558], ["Si", 0.3337, 0.5, 0.0557], ["Si", 0.499, 0.8333, 0.0554], ["Si", 0.5, 0.3322, 0.056], ["Si", 0.6662, 0.6663, 0.0563], ["Si", 0.8333, 0.9994, 0.0561], ["Si", 0.6666, 0.1672, 0.0551], ["Si", 0.8329, 0.4993, 0.0573], ["Si", 0.001, 0.8337, 0.0568], ["Si", 0.9995, 0.3328, 0.0563], ["C", 0.1667, 0.5, 0.0702], ["C", 0.3333, 0.8333, 0.0702], ["C", 0.1667, 1.0, 0.0702], ["C", 0.3333, 0.3333, 0.0702], ["C", 0.5, 0.6667, 0.0702], ["C", 0.5, 0.1667, 0.0702], ["C", 0.6667, 0.5, 0.0702], ["C", 0.8333, 0.8333, 0.0702], ["C", 0.6667, 1.0, 0.0702], ["C", 0.8333, 0.3333, 0.0702], ["C", 0.0, 0.6667, 0.0702], ["C", 0.0, 0.1667, 0.0702], ["Si", 0.1667, 0.5, 0.1125], ["Si", 0.3333, 0.8333, 0.1125], ["Si", 0.1667, 1.0, 0.1125], ["Si", 0.3333, 0.3333, 0.1125], ["Si", 0.5, 0.6667, 0.1125], ["Si", 0.5, 0.1667, 0.1125], ["Si", 0.6667, 0.5, 0.1125], ["Si", 0.8333, 0.8333, 0.1125], ["Si", 0.6667, 1.0, 0.1125], ["Si", 0.8333, 0.3333, 0.1125], ["Si", 0.0, 0.6667, 0.1125], ["Si", 0.0, 0.1667, 0.1125], ["C", 0.1667, 0.6667, 0.1265], ["C", 0.3333, 0.0, 0.1265], ["C", 0.1667, 0.1667, 0.1265], ["C", 0.3333, 0.5, 0.1265], ["C", 0.5, 0.8333, 0.1265], ["C", 0.5, 0.3333, 0.1265], ["C", 0.6667, 0.6667, 0.1265], ["C", 0.8333, 0.0, 0.1265], ["C", 0.6667, 0.1667, 0.1265], ["C", 0.8333, 0.5, 0.1265], ["C", 0.0, 0.8333, 0.1265], ["C", 0.0, 0.3333, 0.1265], ["Si", 0.1667, 0.6667, 0.1687], ["Si", 0.3333, 0.0, 0.1687], ["Si", 0.1667, 0.1667, 0.1687], ["Si", 0.3333, 0.5, 0.1687], ["Si", 0.5, 0.8333, 0.1687], ["Si", 0.5, 0.3333, 0.1687], ["Si", 0.6667, 0.6667, 0.1687], ["Si", 0.8333, 0.0, 0.1687], ["Si", 0.6667, 0.1667, 0.1687], ["Si", 0.8333, 0.5, 0.1687], ["Si", 0.0, 0.8333, 0.1687], ["Si", 0.0, 0.3333, 0.1687], ["C", 1.0, 0.5, 0.1826], ["C", 0.1667, 0.8333, 0.1826], ["C", 0.0, 0.0, 0.1826], ["C", 0.1667, 0.3333, 0.1826], ["C", 0.3333, 0.6667, 0.1826], ["C", 0.3333, 0.1667, 0.1826], ["C", 0.5, 0.5, 0.1826], ["C", 0.6667, 0.8333, 0.1826], ["C", 0.5, 1.0, 0.1826], ["C", 0.6667, 0.3333, 0.1826], ["C", 0.8333, 0.6667, 0.1826], ["C", 0.8333, 0.1667, 0.1826], ["Si", 1.0, 0.5, 0.2249], ["Si", 0.1667, 0.8333, 0.2249], ["Si", 0.0, 0.0, 0.2249], ["Si", 0.1667, 0.3333, 0.2249], ["Si", 0.3333, 0.6667, 0.2249], ["Si", 0.3333, 0.1667, 0.2249], ["Si", 0.5, 0.5, 0.2249], ["Si", 0.6667, 0.8333, 0.2249], ["Si", 0.5, 1.0, 0.2249], ["Si", 0.6667, 0.3333, 0.2249], ["Si", 0.8333, 0.6667, 0.2249], ["Si", 0.8333, 0.1667, 0.2249], ["C", 0.1667, 0.6667, 0.239], ["C", 0.3333, 0.0, 0.239], ["C", 0.1667, 0.1667, 0.239], ["C", 0.3333, 0.5, 0.239], ["C", 0.5, 0.8333, 0.239], ["C", 0.5, 0.3333, 0.239], ["C", 0.6667, 0.6667, 0.239], ["C", 0.8333, 0.0, 0.239], ["C", 0.6667, 0.1667, 0.239], ["C", 0.8333, 0.5, 0.239], ["C", 0.0, 0.8333, 0.239], ["C", 0.0, 0.3333, 0.239], ["H", 0.1667, 0.6667, 0.2629], ["H", 0.3333, 0.0, 0.2629], ["H", 0.1667, 0.1667, 0.2629], ["H", 0.3333, 0.5, 0.2629], ["H", 0.5, 0.8333, 0.2629], ["H", 0.5, 0.3333, 0.2629], ["H", 0.6667, 0.6667, 0.2629], ["H", 0.8333, 0.0, 0.2629], ["H", 0.6667, 0.1667, 0.2629], ["H", 0.8333, 0.5, 0.2629], ["H", 0.0, 0.8333, 0.2629], ["H", 0.0, 0.3333, 0.2629], ["Zr", 0.3346, 0.007, 0.9359], ["Zr", 0.353, 0.8727, 0.6819], ["O", 0.6624, 0.8323, 0.9639], ["Zr", 0.3212, 0.249, 0.7641], ["O", 0.4497, 0.5384, 0.831], ["O", 0.3082, 0.2083, 0.8129], ["N", 0.0343, 0.537, 0.7649], ["N", 0.0052, 0.9648, 0.8434], ["Zr", 0.5174, 0.6635, 0.6765], ["Zr", 0.7372, 0.4928, 0.8855], ["O", 0.1645, 0.1462, 0.731], ["O", 0.3553, 0.0264, 0.7092], ["O", 0.3394, 0.1506, 0.9021], ["N", 0.4888, 0.4907, 0.6516], ["O", 0.9597, 0.4534, 0.8206], ["O", 0.0443, 0.8778, 0.6878], ["B", 0.2642, 0.9573, 0.7761], ["O", 0.7328, 0.4725, 0.6933], ["O", 0.1669, 0.6962, 0.6946], ["O", 0.8605, 0.9122, 0.7476], ["B", 0.4629, 0.1694, 0.7084], ["O", 0.3, 0.586, 0.8005], ["N", 0.6713, 0.1528, 0.8125], ["Zr", 0.9389, 0.8192, 0.9315], ["Zr", 0.0101, 0.2494, 0.9308], ["O", 0.4856, 0.8437, 0.8225], ["O", 0.0955, 0.4561, 0.9094], ["O", 0.1171, 0.865, 0.9069], ["O", 0.2881, 0.8488, 0.785], ["N", 0.8404, 0.1505, 0.9614], ["Zr", 0.7012, 0.5374, 0.7382], ["O", 0.4859, 0.8193, 0.7028], ["Zr", 0.0489, 0.4512, 0.8632], ["O", 0.3303, 0.1745, 0.6484], ["Zr", 0.7342, 0.1557, 0.8622], ["B", 0.0749, 0.916, 0.6587], ["O", 0.9599, 0.0699, 0.7939], ["N", 0.9757, 0.4118, 0.7117], ["O", 0.3369, 0.8177, 0.9099], ["N", 0.9987, 0.5114, 0.6511], ["O", 0.0064, 0.7409, 0.8142], ["B", 0.6654, 0.3435, 0.6775], ["O", 0.5917, 0.3727, 0.8541], ["O", 0.9037, 0.5801, 0.9233], ["O", 0.9761, 0.5098, 0.9654], ["O", 0.4832, 0.4548, 0.7655], ["Zr", 0.8994, 0.8497, 0.7999], ["N", 0.698, 0.4023, 0.9612], ["B", 0.7534, 0.0058, 0.6647], ["O", 0.3297, 0.1462, 0.9637], ["Zr", 0.0704, 0.8124, 0.8586], ["O", 0.1534, 0.2863, 0.7807], ["O", 0.6335, 0.6762, 0.715], ["O", 0.8559, 0.6807, 0.648], ["O", 0.7403, 0.6574, 0.7787], ["Zr", 0.8289, 0.329, 0.788], ["O", 0.0208, 0.9922, 0.6458], ["O", 0.2433, 0.2298, 0.8676], ["Zr", 0.4093, 0.192, 0.8538], ["Zr", 0.3243, 0.3234, 0.6757], ["Zr", 0.6819, 0.9909, 0.9371], ["O", 0.5082, 0.4797, 0.9637], ["O", 0.2903, 0.6467, 0.9626], ["Zr", 0.6626, 0.8727, 0.7307], ["O", 0.198, 0.4172, 0.8405], ["O", 0.6425, 0.0569, 0.7467], ["O", 0.5512, 0.807, 0.7689], ["N", 0.8518, 0.7074, 0.8748], ["N", 0.604, 0.2107, 0.6952], ["N", 0.164, 0.3347, 0.6521], ["O", 0.1287, 0.9394, 0.7713], ["O", 0.9953, 0.9684, 0.9636], ["O", 0.8359, 0.3755, 0.875], ["O", 0.4732, 0.9842, 0.6476], ["Zr", 0.3973, 0.8674, 0.8665], ["O", 0.2901, 0.9636, 0.8475], ["B", 0.5962, 0.4433, 0.9479], ["O", 0.3373, 0.6717, 0.6505], ["O", 0.9128, 0.2253, 0.7631], ["B", 0.3154, 0.5153, 0.8246], ["B", 0.227, 0.1768, 0.8964], ["O", 0.8142, 0.8918, 0.9139], ["Zr", 0.7703, 0.2153, 0.7176], ["N", 0.5067, 0.0064, 0.9576], ["B", 0.0082, 0.1921, 0.7761], ["Zr", 0.1327, 0.6431, 0.8026], ["Zr", 0.5274, 0.9893, 0.7858], ["B", 0.8515, 0.5239, 0.9532], ["O", 0.3894, 0.0872, 0.7712], ["N", 0.6288, 0.9122, 0.8662], ["N", 0.6783, 0.861, 0.6526], ["Zr", 0.0379, 0.9334, 0.7302], ["O", 0.7729, 0.0353, 0.6963], ["O", 0.3298, 0.4975, 0.6983], ["N", 0.1704, 0.6727, 0.8555], ["O", 0.6015, 0.4647, 0.9178], ["O", 0.1507, 0.3314, 0.9636], ["Zr", 0.1451, 0.4903, 0.6776], ["B", 0.6111, 0.8578, 0.836], ["Zr", 0.9499, 0.6333, 0.6814], ["O", 0.8118, 0.1408, 0.904], ["O", 0.4405, 0.2809, 0.7181], ["Zr", 0.1114, 0.1876, 0.8295], ["O", 0.815, 0.1348, 0.6488], ["N", 0.7063, 0.8125, 0.8227], ["Zr", 0.1599, 0.6496, 0.9326], ["O", 0.1591, 0.8602, 0.6466], ["O", 0.1702, 0.8266, 0.9622], ["O", 0.8557, 0.6636, 0.9664], ["O", 0.1109, 0.1492, 0.9126], ["O", 0.9456, 0.2111, 0.8498], ["B", 0.0177, 0.4841, 0.7379], ["O", 0.9043, 0.6838, 0.7275], ["Zr", 0.5429, 0.6388, 0.7928], ["O", 0.6666, 0.34, 0.6477], ["O", 0.7277, 0.3629, 0.7532], ["O", 0.5239, 0.0917, 0.8753], ["Zr", 0.8148, 0.8762, 0.8684]]}, "definitions": "The barrier for holes is the channel's valence edge less the insulator's, and that for electrons is the insulator's conduction edge less the channel's. By our own rule, the glass's valence edge passes over one filled level for every 20 anions, which in oxides usually puts it 0.2 to 0.7 eV under the highest, and with nitrogen can put it further. Its conduction edge passes over up to as many empty levels that are spread over fewer than ten atoms.", "run_times": ["r²SCAN and HSE06 on the channel's crystal (8 atoms): 8 s on 16 vCPUs (Intel Xeon).", "melt, quench and vibrations of the glass with PET-MAD, 6 runs (107 atoms): 848 to 1,834 s each on 4 vCPUs (AMD EPYC, Intel Xeon).", "r²SCAN relaxation of the glass in the DFT code, 6 runs (107 atoms): 286 to 743 s each on 16 vCPUs (Intel Xeon).", "levels of the glass in the DFT code, once with HSE06 and twice with dielectric-dependent PBE0, 6 runs (107 atoms): 267 to 460 s each on 16 vCPUs (Intel Xeon).", "melt and quench of the insulator on the channel with PET-MAD, 10 runs (286 atoms): 586 to 2,228 s each on 16 vCPUs (AMD EPYC, Intel Xeon).", "r²SCAN relaxation of the stack in the DFT code, 10 runs (382 atoms): 258 to 573 s each on 16 vCPUs (Intel Xeon)."]}